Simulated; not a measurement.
{"formula": "CaMg2PtAl3Ge2", "space_group": "Amm2", "property": "orbital make-up of the electronic states", "method": {"name": "r²SCAN, with Löwdin's projections of the states", "program": "our DFT code", "known_error": "In our tests on 61 crystals, our DFT code and VASP agreed within 0.05 eV on a centre and 1 point on a share nine times in ten, but another choice of orbitals often changes a share by 10 to 60% of itself, and typically moves a centre by 0.1 eV, or by 0.3 for an early metal's d and 0.7 for a metal's p."}, "notes": ["Our DFT code projects the states on free atoms' orbitals, made orthogonal by Löwdin's method, and our own script averages over energy, so counts and shares are approximate.", "A shell's centre is the mean energy of the middle 80% of its filled states, over all its element's atoms, and its marks are the means around their 10% and 90% points. Its count includes its share of the bonds, so a formally empty shell has one too.", "Energies are from the Fermi level, and states are counted down to −12 eV, or −17 for Al 3p, Ge 4s and Ge 4p. A shell may have gaps between its marks, so its centre is a mean and needn't be a level. Weight in a distant band can pull a mark far out, and the centre too.", "Densities of states are of both spins, and are converged to about 5%, except beside narrow peaks and in dips. Those at the Fermi level are averaged over about 0.1 eV, so beside a steep edge they take in its tail.", "The rest of the states lies in shells that aren't named, such as most elements' outer s, or in no orbital, as between the atoms. Most metals' empty p shells aren't projected on, so their neighbours' counts and shares take in part of that weight.", "The empty d shell of Ca is projected on for the shares, and not for the counts.", "The d shell of Ca is wide enough to take in part of the neighbours' states, so its weight at the Fermi level can be too high.", "These states are calculated without spin–orbit coupling, which would split Pt 5d."], "values": {"filled_shells": {"Pt 5d": {"electrons_per_atom": 9.1, "centre_eV": -4.01, "lower_mark_eV": -5.4, "upper_mark_eV": -2.5}, "Al 3p": {"electrons_per_atom": 2.4, "centre_eV": -3.68, "lower_mark_eV": -8.6, "upper_mark_eV": -0.6}, "Ge 4s": {"electrons_per_atom": 1.5, "centre_eV": -8.5, "lower_mark_eV": -10.2, "upper_mark_eV": -3.7}, "Ge 4p": {"electrons_per_atom": 3.7, "centre_eV": -2.59, "lower_mark_eV": -5.6, "upper_mark_eV": -0.6}}, "states_at_the_fermi_level_per_eV_per_atom": 0.24, "mean_states_per_eV_per_atom_in_ranges_from_the_fermi_level": {"−1.5 to 0 eV": 0.39, "−0.3 to 0 eV": 0.36, "0 to 0.3 eV": 0.18, "0 to 1.5 eV": 0.17}, "shares_at_the_fermi_level_percent": {"Ge 4p": 38, "Al 3p": 33, "Ca 3d": 10, "Pt 5d": 3, "Ge 4s": 1, "the rest": 16}, "states_at_the_fermi_level_per_eV_per_atom_of_its_element": {"Ca 3d": 0.22, "Pt 5d": 0.059, "Al 3p": 0.24, "Ge 4s": 0.012, "Ge 4p": 0.41}}, "structure": {"cell": {"a": 4.125, "b": 11.869, "c": 6.744}, "sites": [["Ca", "2a", 0, 0, 0], ["Mg", "4d", 0, 0.2036, 0.3747], ["Pt", "2a", 0, 0, 0.5581], ["Al", "2b", 0.5, 0, 0.335], ["Al", "4e", 0.5, 0.1194, 0.6892], ["Ge", "4e", 0.5, 0.1733, 0.0705]], "relaxed_in": "r²SCAN", "starting_structure": "a calculated one from the Open Quantum Materials Database"}, "ground_state": {"method": "r²SCAN", "program": "our DFT code", "energy_above_hull_meV_per_atom": 39, "magnetic_order": "none"}, "notes_on_the_results": {"notes": ["Within 1.5 eV of the Fermi level the density of states, per eV and atom and averaged over about 0.1 eV, is highest (0.47) at the lower end of that range. Within 1.5 eV of the Fermi level it is lowest (0.083) at +0.75 eV."]}, "run_times": {"this_property": ["Our DFT code, r²SCAN single point with density of states, 2 runs (9 atoms, 324 k-points, 1,936-point k-mesh for the density of states): 30 to 32 s each on 16 vCPUs (AMD EPYC).", "Of these, the runs added for the analysis of the shells (methods run: r²SCAN) used 8.0 vCPU-minutes.", "Of these, the runs added for the analysis of the Fermi level (methods run: r²SCAN) used 8.5 vCPU-minutes.", "A calculation may also rest on runs that weren't added for it."]}}